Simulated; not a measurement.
{"formula": "IrGe", "space_group": "Pnma", "property": "relaxed structure and ground state", "method": {"name": "r²SCAN", "program": "VASP 6.6.1", "in_general": "The crystal is relaxed with density functional theory in VASP, a plane-wave PAW code, using r²SCAN, a meta-GGA functional, with spin. DFT starts from a learned potential's guess (PET-MAD or PET-OMat) where that lies near the starting structure, and from the starting structure too where the guess goes far. A few collinear magnetic orders are tried wherever a moment survives, and the relaxation keeps the starting symmetry unless such an order lowers it. All this is at 0 K, for perfectly ordered crystals, without zero-point energy, spin–orbit coupling, a Hubbard U or long-range dispersion forces. VASP gives the energies, forces and stresses, and our own optimiser moves the atoms and the cell, with the stress corrected for the finite cutoff."}, "structure": {"cell": {"a": 5.565, "b": 3.583, "c": 6.28}, "sites": [["Ir", "4c", 0.0013, 0.25, 0.2097], ["Ge", "4c", 0.194, 0.25, 0.5789]], "relaxed_in": "r²SCAN", "starting_structure": "a measured one from the Crystallography Open Database", "before_relaxation": {"space_group": "Pnma", "cell": {"a": 5.611, "b": 3.49, "c": 6.281}, "sites": [["Ir", "4c", 0.01, 0.25, 0.192], ["Ge", "4c", 0.185, 0.25, 0.59]]}}, "values": {"volume_Å3_per_atom": 15.65, "density_g_per_cm3": 14.05, "formation_energy_eV_per_atom": -0.339, "cohesive_energy_eV_per_atom": 5.82, "band_gap_eV": 0.0, "magnetic_order": "none"}, "measured": ["Measured at an unlisted temperature: a = 5.611 Å, b = 3.490 Å and c = 6.281 Å (Wyckoff, Crystal Structures, volume 1, 1963; COD 9008933). The relaxed volume is 1.8% larger. In the measured cell, the relaxed fractional coordinates put every atom within 0.13 Å of its measured place."], "notes_on_the_results": {"notes": ["Relaxed IrGe: space group Pnma, 8 atoms in the primitive cell, 15.65 Å³ per atom, 14.05 g/cm³", "Neighbours: Ir has 6 Ge at 2.48 to 2.60 Å and 2 Ir at 2.83 Å. Ge has 6 Ir at 2.48 to 2.60 Å and 2 Ge at 2.98 Å.", "Formation energy: −0.339 eV per atom, from fcc Ir (space group Fm-3m) and Ge (space group Fd-3m).", "Cohesive energy: 5.82 eV per atom, from free atoms. The elements' own are Ir 7.09, Ge 3.87. These all leave out spin–orbit coupling, which usually lowers a free atom's energy more than a bound one's, and so would probably lower the crystal's cohesive energy by up to about 0.43 eV per atom.", "Magnetism: no moments. No lower state came from starting with parallel spins.", "Band gap (r²SCAN): none, so it is a metal. The density of states at the Fermi level, averaged over about 0.1 eV, is 0.52 per eV per atom."]}, "run_times": {"this_calculation": ["VASP, r²SCAN single point, 3 runs (8 atoms, light settings): from 80 s (54 k-points, spin-polarised) to 4.7 min (200 k-points, spin-polarised) on 4 vCPUs, summing to 8.1 min.", "VASP, r²SCAN single point (8 atoms, 360 k-points): 2.3 min on 16 vCPUs (AMD EPYC).", "The learned potential PET-OMat, finite-difference Hessian to precondition DFT's relaxation, 2 runs (8 atoms): 8 s each on 4 vCPUs (Intel Xeon).", "VASP, r²SCAN relaxation, 2 runs (8 atoms): 3.4 min (360 k-points, 2 steps) and 3.7 min (168 k-points, 3 steps) on 16 vCPUs.", "VASP, r²SCAN single point with band energies (8 atoms, 360 k-points, bands at 176 k-points): 3.0 min on 16 vCPUs (AMD EPYC).", "Together these used 3.9 vCPU-hours."]}}